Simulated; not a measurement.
{"formula": "RbTlS5", "space_group": "Cm", "property": "spin–orbit splittings at the band edges", "method": {"name": "r²SCAN with spin–orbit coupling", "program": "dft", "known_error": "In our tests on 11 semiconductors with no atom heavier than tellurium, r²SCAN's split-off energies were typically 5% under the measured ones (in Carrier and Wei, arXiv:cond-mat/0403409), while its gaps are usually too narrow, and its spin splittings have had only one test against measurement (Sakano et al., arXiv:1205.3005)."}, "notes": ["The bands, and so the gap, were made self-consistent with spin–orbit coupling, with no atom moved.", "Coordinates of k are in the reciprocal axes of the conventional cell.", "The remaining notes are on the crystal's structure and ground state.", "The gap in r²SCAN+rVV10 is typically 20 to 30% too narrow, by our tests."], "caution": "The crystal's structure or ground state is in some doubt; see the notes after the results.", "structure": {"cell": {"a": 10.278, "b": 9.018, "c": 4.331, "beta": 109.13}, "sites": [["Rb", "2a", 0, 0, 0], ["Tl", "2a", 0.3787, 0, 0.8416], ["S", "2a", 0.6961, 0, 0.2133], ["S", "4b", -0.0029, 0.2798, 0.4858], ["S", "4b", 0.196, 0.3133, 0.4939]], "relaxed_in": "r²SCAN+rVV10", "starting_structure": "a guess, made by putting other elements into another crystal's structure, and relaxing or resizing it with learned potentials"}, "values": {"r²SCAN_gap_without_the_coupling_eV": 1.57, "r²SCAN_gap_with_the_coupling_eV": 1.49, "valence_top_at": "near k = (0, 0.46, 0.5)", "conduction_bottom_at": "near k = (0, 0.75, 0)", "valence_spin_splitting_meV": 41, "conduction_spin_splitting_meV": 130, "conduction_spin_splitting_coefficient_α_eV_Å": 0.41}, "ground_state": {"method": "r²SCAN+rVV10", "program": "dft", "energy_above_hull_meV_per_atom": 19, "magnetic_order": "none"}, "notes_on_the_results": {"notes": ["Without the coupling, neither edge is a threefold level that lies clear of the other bands, so no split-off energy is given.", "Spins at the valence edge: the band's two branches lie 41 meV apart, with their spins roughly along [1 0 3]. The edge is a valley away from the k-points at which time reversal makes them meet, so it has no linear coefficient. Of such points the band comes nearest to the edge at the zone-boundary point k = (0, 0, 0.5), 159 meV lower, near which its branches part by 2αk, with α of 0.12 eV Å roughly along [1 0 3], 0.08 along [0 1 0], and next to nothing at right angles to both.", "Spins at the conduction edge: the band's two branches lie 126 meV apart. The edge lies 0.174 Å⁻¹ from the zone-boundary point k = (1, 0, 0), where time reversal makes them meet, and 32 meV lower than the band there. Near that point they part by 2αk, with a linear coefficient α of 0.41 eV Å along [0 1 0], 0.07 along [3 0 −2], and next to nothing at right angles to both. The spins keep mostly to one axis, roughly along [1 0 −3]. Their component along it makes up 97% of their squared length, with each direction of k weighted by its splitting squared. Rashba's pattern makes up 63% of the spins' squared length, with the same weights.", "The remaining notes are on the crystal's structure and ground state.", "The crystal's relaxation moved far from the starting structure."]}, "run_times": {"this_property": ["r²SCAN single point, 2 runs (7 atoms): 4 s (48 k-points) and 28 s (216 k-points) on 4 vCPUs.", "r²SCAN single point with band energies, 3 runs (7 atoms, 48 k-points): from 9 s (bands at 24 k-points) to 20 s (bands at 90 k-points) on 4 vCPUs (Intel Xeon), summing to 41 s.", "r²SCAN+SOC single point with band energies (7 atoms, 48 k-points, with a search for the band edges over many further k-points): 27 s on 16 vCPUs (Intel Xeon).", "Together these used 12 vCPU-minutes."]}}